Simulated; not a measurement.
{"formula": "MoS2", "space_group": "P6_3/mmc", "property": "one free layer's structure and bands, and the energy to peel it off the crystal", "method": {"name": "r²SCAN+rVV10, with HSE06 for the gap that is marked so", "program": "dft", "known_error": "In our tests its exfoliation energies lay within the wide scatter of measurements for three crystals and 35% under the one measurement for a fourth, the gaps of 11 monolayers were on average a fifth narrower than tunnelling spectra give on a substrate (which itself narrows them), and the ionisation energies of three dichalcogenides were within 0.15 eV of the usual values on a substrate, so that with the narrow gaps their affinities came out 0.4 to 0.6 eV too large, while wide-gap BN's ionisation energy was 1.5 eV too small. Those tests were all without HSE06."}, "notes": ["The layer's values leave out spin–orbit coupling.", "The shortest contact between the crystal's layers is S–S.", "The layer was relaxed with about 14 Å of vacuum between its images, keeping its symmetry, and wasn't tested for distortions or unstable vibrations. Its cell is converged to about 0.3% by its stress, with any steps made between relaxations in fixed cells.", "The space group and the ground state are the bulk crystal's, as are the sizes of the errors in the later notes, though their warnings about the method hold for the layer too."], "caution": "Some of these results are doubtful; see the notes after them.", "values": {"exfoliation_energy_meV_per_Å2": 22.5, "exfoliation_energy_meV_per_atom": 66, "layer_band_gap_eV": 1.76, "layer_gap_is_direct": null, "layer_least_direct_gap_eV": 1.81, "layer_least_direct_gap_at": "K", "layer_band_gap_hse06_eV": 2.15, "layer_ionisation_energy_eV": 6.16, "layer_electron_affinity_eV": 4.4, "layer_magnetic_order": "none", "layer_thickness_between_outermost_nuclei_Å": 3.11, "layer_strain_when_freed_percent": 0.0, "layer_spacing_in_the_crystal_Å": 6.22, "shortest_contact_between_layers_Å": 3.61}, "structure": {"free_layer": {"layer_group_in_its_standard_setting": "p-6m2", "cell": {"a": 3.173, "b": 3.173, "gamma": 120.0}, "columns": ["element", "x", "y", "height_Å"], "atoms": [["Mo", 0.3333, 0.6667, 0.0], ["S", 0.0, 0.0, -1.556], ["S", 0.0, 0.0, 1.556]], "relaxed_in": "r²SCAN+rVV10"}, "bulk_crystal": {"cell": {"a": 3.173, "c": 12.435}, "sites": [["Mo", "2c", "1/3", "2/3", 0.25], ["S", "4f", "1/3", "2/3", 0.6249]], "relaxed_in": "r²SCAN+rVV10", "starting_structure": "a measured one from the Crystallography Open Database"}}, "measured": ["The measured energy to part the layers is 30.1 meV/Å², by atomic force microscopy, on exfoliated single crystals (quoted by Toom et al., ACS Applied Materials & Interfaces, 2024)."], "ground_state": {"method": "r²SCAN+rVV10", "program": "dft", "energy_above_hull_meV_per_atom": 0, "magnetic_order": "none"}, "notes_on_the_results": {"notes": ["The layer's gap comes out indirect, with its valence top at Γ and its conduction bottom at K, but by under 0.1 eV, too little for the method to settle.", "In HSE06, by the DFT code, at the same positions and without spin–orbit coupling, the layer's gap is 2.15 eV, direct or nearly so. The crystal's gap in HSE06 is 1.47 eV.", "The remaining notes are on the crystal's structure and ground state.", "At its size, the gap in r²SCAN+rVV10 is typically 20 to 40% too narrow, by our tests, and can be under half the real one."]}, "run_times": {"this_property": ["r²SCAN+rVV10 single point, 5 runs: from 3 s to 9 s (both of those: 6 atoms, 147 k-points) on 4 vCPUs (Intel Xeon), summing to 26 s.", "r²SCAN+rVV10 relaxation in a fixed cell, 2 runs (3 atoms, 49 k-points, cell with vacuum): 7 s (2 steps) and 11 s (4 steps) on 4 vCPUs (Intel Xeon).", "r²SCAN+rVV10 single point with band energies, 2 runs (3 atoms, 49 k-points, cell with vacuum): 5 s (bands at 15 k-points) and 7 s (bands at 67 k-points) on 4 vCPUs (Intel Xeon).", "HSE06 single point with band energies, 2 runs: 16 s (3 atoms, 98 k-points, bands at 4 k-points, cell with vacuum) and 18 s (6 atoms, 243 k-points, bands at 2 k-points) on 16 vCPUs (Intel Xeon).", "Together these used 13 vCPU-minutes."]}}